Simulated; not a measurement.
{"formula": "PbO2", "space_group": "Pbcn", "property": "point defect", "of": {"defect": "Sb on Pb's site"}, "method": {"name": "r²SCAN supercell at one k-point, searched from several starting structures in PBEsol, relaxed in VASP, given its energies by single points in our DFT code, corrected for its size, and set against HSE06's band edges", "program": "VASP 6.6.1 for the supercells' structures, with our DFT code for their energies, our DFT code for the band edges and the permittivity, and pydefect 0.10.1 for the correction", "known_error": "Twenty donors' levels were 0.15 eV from measured ones on average, but the seven deeper than 0.1 eV were 0.4 off and the worst 1.4; formation energies were 0.5 eV off for Schottky and Frenkel pairs, nearly all in halides, and a like calculation of neutral oxygen vacancies was 0.8 eV off; those tests had no host whose gap r²SCAN closes. All those tests but the oxygen vacancies' had VASP's energies for the supercells, and not our DFT code's. The cells weren't relaxed again in our DFT code, which would usually change the energies only slightly."}, "notes": ["Charges from +1 to −1 were calculated, in a supercell of 48 atoms whose images lie 9.5 Å apart. There, at one mean-value k-point, away from Γ, VASP relaxed ten defect structures with PBEsol, and then, with r²SCAN, the best at each charge that the defect held. A relaxation stops, often at its first step in the second functional, once it is predicted to gain under 4 meV more in the first or 8 meV in the second, and that gain is counted. One that runs out of steps may have up to 50 meV left. The size correction (after Kumagai and Oba) uses a static permittivity of 18 to 23 by axis, from our DFT code's perturbation theory with r²SCAN. That functional gives this crystal next to no gap, so the permittivity is a rough one, from a coarse k-mesh that avoids the points of high symmetry, and with the response to a field in HSE06.", "The values leave out spin–orbit coupling."], "caution": "Some of these results are doubtful; see the notes after them.", "values": {"host_band_gap_eV": 0.2, "stable_charges": [1, 0], "further_charges_may_be_stable": true, "transition_levels": [{"charges": "+1/0", "above_valence_band_eV": null, "below_conduction_band_eV": null}], "formation_energy_with_fermi_level_at_valence_band_top_eV": {"+1": -1.5, "0": null}, "formation_energy_with_fermi_level_in_mid_gap_eV": null, "growth_for_these_energies": {"chemical_potentials_from_elements_at_0_K_eV": {"Sb": -5.39, "Pb": -2.39}, "in_equilibrium_with": ["solid Pb₃O₄ from the Materials Project", "solid Pb₆Sb₂O₁₃ (structure by analogy)"]}}, "structure": {"cell": {"a": 5.044, "b": 5.949, "c": 5.479}, "sites": [["Pb", "4c", 0, 0.179, 0.25], ["O", "8d", 0.2325, 0.0958, 0.5722]], "relaxed_in": "r²SCAN", "starting_structure": "a measured one from the Crystallography Open Database"}, "ground_state": {"method": "r²SCAN", "program": "our DFT code", "energy_above_hull_meV_per_atom": 0, "magnetic_order": "none"}, "notes_on_the_results": {"notes": ["Its formation energy is below zero at every Fermi level, so either the crystal takes up this defect in bulk, or a competing phase that would limit it isn't listed.", "Aligned by the mean electrostatic potential, HSE06's valence-band top lies 0.69 eV below r²SCAN's, and its conduction-band bottom 0.46 eV below r²SCAN's, whose bands overlap by 0.03 eV with the supercell's settings. Since its bands meet or nearly do, r²SCAN's edges needn't be the same states as HSE06's, so whatever rests on them is rough. Unless it is said below, a deep level stays put while those edges move, so its depth changes by that edge's shift.", "The formation energies and levels are from single points in our DFT code with r²SCAN, at the same k-point, on the structures that VASP relaxed: the perfect cell's and the defect's at a charge of +1. The elements' energies are our DFT code's too, as the chemical potentials are. The structures, the spins, the orbitals that decide which states count and the band masses are VASP's. So are r²SCAN's own gap and band edges above.", "The level (+1/0) isn't settled: at a charge of 0, no state was found that holds its electron, but with a calculated band mass of 3.9 free-electron masses that would be bound too tightly for a hydrogen-like model. It isn't known whether the defect can turn negative.", "At a charge of +1, it has 6 O at 1.99 to 2.06 Å, where Pb had 6 O at 2.14 to 2.24 Å.", "By these energies the crystal can't form from O₂ at 1000 K and 1 bar (−1.10 eV for O), so the growth that needs the least of that gas is taken, whether or not it is the best.", "At a charge of −1 the extra electrons spread widely from each of the search's usual starting structures that settled in PBEsol, whose conduction band lies too low. So four distorted starting structures were relaxed again at a k-point where that band lies 1.04 eV higher. None gave a settled structure with those electrons localised in the gap. A DX centre isn't ruled out.", "These further numbers aren't settled. With a calculated band mass of 3.9 free-electron masses, a hydrogen-like model would bind the electron at a charge of 0 by roughly 0.13 eV, though it doesn't hold for so tight an orbit.", "These numbers aren't settled, and are only for information. With the Fermi level at the valence-band top, the formation energy came out at −1.42 eV or less at a charge of 0. A bound isn't a run's energy, but that of the next charge with a weakly bound carrier added. In mid-gap the formation energy came out at −1.42 eV or less.", "With so narrow a gap in r²SCAN the bands are far from parabolic, so the band mass is rough, and so is a shallow level's depth. Only the nearest neighbours are listed, so longer bonds may be left out.", "Another form of this crystal is 2 meV per atom lower, so this one may be unstable to a distortion that this supercell can't hold.", "The remaining notes are on the crystal's structure and ground state.", "The ground state's bands, in r²SCAN, touch or overlap only slightly, and that functional can close a real gap."]}, "run_times": {"this_property": ["Our DFT code, r²SCAN single point (12 atoms, 54 k-points): 4 s on 4 vCPUs (AMD EPYC 9R45).", "Our DFT code, HSE06 single point with band energies, 3 runs (12 atoms, 108 k-points, bands at 4 k-points): 75 to 94 s each on 16 vCPUs (AMD EPYC), summing to 4.3 min.", "Our DFT code, r²SCAN single point with band energies (12 atoms, 108 k-points, bands at 4 k-points): 5 s on 4 vCPUs (AMD EPYC 9R45).", "Our DFT code, r²SCAN DFPT permittivity and Born charges with their ground state, stopped by an error (12 atoms, 54 k-points): 2.1 min on 16 vCPUs (AMD EPYC).", "Our DFT code, HSE06 DFPT permittivity and Born charges with their ground state (12 atoms, 54 k-points): 6.7 min on 16 vCPUs (Intel Xeon 6975P-C).", "Our DFT code, r²SCAN DFPT Γ-point phonons with their ground state (12 atoms, 54 k-points): 12 min on 16 vCPUs (Intel Xeon).", "pydefect, finite-size charge corrections, 9 runs: 1 to 2 s each on 4 vCPUs, summing to 17 s.", "Our DFT code, r²SCAN single point, 2 runs (48 atoms, 1 k-point): 18 s and 34 s (charged cell) on 4 vCPUs (Intel Xeon).", "Its runs, timed or not, include those on the perfect crystal, and any on an element, but not those behind its hull of competing phases."]}}